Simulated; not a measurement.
{"formula": "V2Ru3Zn", "space_group": "P4/mmm", "property": "surface energy and work function", "of": {"face": "(1 0 1)", "termination": "VRu, with RuZn at 0.92 Å beneath it as cut"}, "method": {"name": "r²SCAN on a slab", "program": "dft", "known_error": "In our r²SCAN tests on four faces of Fe and Ni, work functions were 0.25 to 1.0 eV too low, and Fe's mean surface energy matched measurement; other magnets' are untested."}, "notes": ["The slab was started in the crystal's magnetic order, and no other was tried at the face.", "The surface stress is rough: in our test on one face of a metal, it went from 0.8 to 1.9 N/m with the mesh and the thickness.", "The cut breaks 28.3 V–Ru (2.50 to 2.63 Å), 14.2 Ru–Ru (2.99 to 3.19 Å), 14.2 Ru–Zn (2.65 Å), 10.6 V–V (2.99 to 3.12 Å) and 3.5 Zn–Zn (2.99 Å) bonds per nm², for the two new faces together.", "The slab is bare and stoichiometric. A learned potential (PET-OMat) chose its cut and starting positions, from which r²SCAN relaxed it. A reconstruction may have been missed, and no other thickness was tried."], "caution": "The crystal's structure or ground state is in some doubt; see the notes after the results.", "values": {"surface_energy_J_per_m2": 2.9, "work_function_eV": 3.95, "tensile_surface_stress_averaged_over_directions_N_per_m": 2.0, "outer_atoms_move_out_from_slab_middle_A": {"Ru": -0.21, "V": -0.07}}, "structure": {"cell": {"a": 2.992, "c": 8.955}, "sites": [["V", "2g", 0, 0, 0.1744], ["Ru", "1c", 0.5, 0.5, 0], ["Ru", "2h", 0.5, 0.5, 0.3221], ["Zn", "1b", 0, 0, 0.5]], "relaxed_in": "r²SCAN", "starting_structure": "a calculated one from the Open Quantum Materials Database", "slab": {"atoms": 24, "thickness_A": 11.4, "surface_cell": {"a": 2.99, "b": 9.44, "gamma": 90.0}}}, "ground_state": {"method": "r²SCAN", "program": "dft", "energy_above_hull_meV_per_atom": 0, "magnetic_order": "ferromagnetic", "kind_of_order_is_decided_in_this_method": false}, "notes_on_the_results": {"notes": ["The remaining notes are on the crystal's structure and ground state.", "DFT often gives a metal weak moments that the real one lacks, so this one's may not be real."]}, "run_times": {"this_property": ["The learned potential PET-OMat, first guess at the structure, which DFT may not use (6 atoms): 8 s on 4 vCPUs (Intel Xeon).", "The learned potential PET-OMat, screening and relaxations of candidate slabs, 3 runs (at most 96 atoms): from 31 s (1 face) to 99 s (14 faces) on 16 vCPUs, summing to 2.8 min.", "r²SCAN relaxation in a fixed cell, 6 runs (spin-polarised, cell with vacuum): from 30 s (12 atoms, 169 k-points, 4 steps) to 6.9 min (48 atoms, 39 k-points, 5 steps) on 16 vCPUs (Intel Xeon), summing to 17 min.", "r²SCAN single point, 2 runs: 20 s (6 atoms, 2,888 k-points) and 59 s (12 atoms, 361 k-points, cell with vacuum) on 4 vCPUs (Intel Xeon).", "r²SCAN single point, 12 runs (spin-polarised): from 20 s (6 atoms, 2,888 k-points) to 4.3 min (48 atoms, 76 k-points, cell with vacuum) on 16 vCPUs (Intel Xeon), summing to 17 min.", "Together these used 9.9 vCPU-hours.", "These runs were for 5 cuts of its faces together."]}}